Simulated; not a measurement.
{"formula": "La2UN4", "space_group": "Pbam", "property": "electric field gradients and quadrupole couplings", "method": {"name": "r²SCAN", "program": "dft", "known_error": "In our tests on 74 crystals, 83 quadrupole couplings of various elements lay typically 10% from the measured ones, and within 25% four times in five, though small ones can be far off."}, "notes": ["The gradients are for atoms at rest. Vzz is the tensor's principal value of largest size. A coupling is the size of eQVzz/h, for the isotope's tabulated quadrupole moment Q (Stone, IAEA, INDC(NDS)-0833, 2021). A site's number counts its element's sites in the structure's order. The gradients are calculated with harder PAW data than usual, which can change the gradients at elements other than U by about a tenth.", "Spin–orbit coupling is left out, which can move the gradients at and beside U. In our tests it moved some heavy elements' by next to nothing, and Bi's in Bi₂Se₃ by over half.", "The remaining notes are on the crystal's structure and ground state.", "In our tests against measurement, r²SCAN bound U₂N₃ too strongly, by 0.12 to 0.15 eV per atom, though it had UN's formation energy right.", "The gap in r²SCAN is typically 20 to 30% too narrow, by our tests.", "With spin–orbit coupling a gap in r²SCAN is usually too narrow, so it needn't be nearer the real one than the gap without."], "caution": "Some of these results are doubtful; see the notes after them.", "values": {"sites": {"La": {"Vzz_1e21_V_per_m2": -11.5, "asymmetry": 0.28, "isotope": "139La", "quadrupole_coupling_size_MHz": 57.1, "highest_NQR_line_MHz": 12.1}, "U": {"Vzz_1e21_V_per_m2": -49.6, "asymmetry": 0.76, "Vzz_axis": "along c"}, "N1": {"Vzz_1e21_V_per_m2": -0.44, "asymmetry": 0.96, "isotope": "14N", "quadrupole_coupling_size_MHz": 0.217, "highest_NQR_line_MHz": 0.215}, "N2": {"Vzz_1e21_V_per_m2": 0.66, "asymmetry": 0.09, "isotope": "14N", "quadrupole_coupling_size_MHz": 0.326, "highest_NQR_line_MHz": 0.252}}}, "structure": {"cell": {"a": 6.101, "b": 10.263, "c": 3.622}, "sites": [["La", "4g", 0.0622, 0.3235, 0], ["U", "2b", 0, 0, 0.5], ["N", "4g", 0.2204, 0.0434, 0], ["N", "4h", 0.1373, 0.8168, 0.5]], "relaxed_in": "r²SCAN", "starting_structure": "a calculated one from the Alexandria database"}, "ground_state": {"method": "r²SCAN", "program": "dft", "energy_above_hull_meV_per_atom": 0, "magnetic_order": "none"}, "notes_on_the_results": {"notes": ["Where the asymmetry is near 1, Vzz's sign and axis say little."]}, "run_times": {"this_property": ["r²SCAN single point with electric field gradients (14 atoms, 180 k-points, 800 eV cutoff): 2.6 min on 4 vCPUs (Intel Xeon)."]}}